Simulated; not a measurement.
{"formula": "K2PbP4O12", "space_group": "I-4", "property": "relaxed structure and formation energy", "method": {"name": "r²SCAN", "program": "our DFT code", "known_error": "On oxides and halides in our tests, it missed measured formation enthalpies by 0.07 eV per atom and volumes by 1% on average. Its competing phases and elements may have used one too. Put on one zero, their energies agreed within 0.13 meV per atom in nine of ten, but about one magnetic run in fifty ended in another state."}, "notes": ["A learned potential took the relaxation's first steps, and DFT finished it. No distortion of lower symmetry was looked for, except any that an order of spins or orbitals brings, so the crystal may be unstable against one.", "The values with spin–orbit coupling rest on a further run, with no atom moved. All the others leave it out. In our tests on six compounds, our DFT code and VASP differed by 0.01 eV per atom on average in the coupling's effect on the formation energy.", "The hull is built from a list of measured and predicted phases of these elements, in the same method. Most of those were relaxed by a learned potential and then loosely by DFT, which in a few left the potential's cell as it was.", "Without spin–orbit coupling, which lowers free atoms of Tl, Pb, Bi and Po, the cohesive energy is too high.", "A label such as O1 counts that element's sites, in the structure's order.", "The formation energy is relative to bcc K, fcc Pb, black P (measured enthalpies usually start from red P or else from white P, which lies higher) and O₂ molecules.", "The gap in r²SCAN is typically 20 to 30% too narrow, by our tests.", "With spin–orbit coupling a gap in r²SCAN is usually too narrow, so it needn't be nearer the real one than the gap without."], "structure": {"cell": {"a": 7.423, "c": 10.276}, "sites": [["K", "4e", 0, 0, 0.1729], ["Pb", "2c", 0, 0.5, 0.25], ["P", "8g", 0.1577, 0.2214, 0.5351], ["O", "8g", 0.0557, 0.8019, 0.562], ["O", "8g", 0.1105, 0.6959, 0.0381], ["O", "8g", 0.1919, 0.7578, 0.3348]], "relaxed_in": "r²SCAN", "before_relaxation": {"source": "a calculated one from the Materials Cloud three-dimensional crystals database, as copied in the data set Massive Atomic Diversity", "space_group": "I-4", "cell": {"a": 7.424, "c": 10.242}, "sites": [["K", "4e", 0, 0, 0.1747], ["Pb", "2c", 0, 0.5, 0.25], ["P", "8g", 0.1592, 0.222, 0.5347], ["O", "8g", 0.0553, 0.8012, 0.5636], ["O", "8g", 0.1089, 0.697, 0.0401], ["O", "8g", 0.1932, 0.7554, 0.3336]]}}, "values": {"formation_energy_eV_per_atom": -2.336, "energy_above_hull_meV_per_atom": 0, "cohesive_energy_eV_per_atom": 5.08, "band_gap_eV": 5.82, "gap_is_direct": false, "least_direct_gap_eV": 5.98, "density_g_per_cm3": 3.53, "volume_Å3_per_atom": 14.9, "magnetic_order": "none", "formation_energy_with_spin_orbit_eV_per_atom": -2.316, "band_gap_with_spin_orbit_eV": 4.8, "least_direct_gap_with_spin_orbit_eV": 4.83, "dimensions_of_bonding": 3, "is_polar": false, "nearest_neighbours_Å": {"P–O": 1.48, "Pb–O": 2.54, "K–O": 2.77}, "neighbours": {"K": "10 O at 2.77 to 3.24 Å", "Pb": "8 O (4 at 2.54 and 4 at 2.74 Å) [PbO₈ triangular dodecahedron]", "P": "4 O at 1.48 to 1.62 Å", "O1": "2 P at 1.61 and 1.62 Å (131° apart) and 1 K at 3.12 Å", "O2": "1 P at 1.48 Å, 1 Pb at 2.74 Å and 2 K at 2.77 and 3.24 Å", "O3": "1 P at 1.49 Å, 1 Pb at 2.54 Å and 2 K at 2.83 and 2.98 Å"}, "shortest_distances_of_other_pairs_Å": {"K–K": 3.55, "K–P": 3.57, "K–Pb": 3.8}, "lowest_mixture_of_other_formulas": [{"formula": "KPO3", "space_group": "P2_1/c", "share_of_atoms": 0.526, "formation_energy_eV_per_atom": -2.45, "structure_is_from": "the Materials Project"}, {"formula": "PbP2O6", "space_group": "P2_1/c", "share_of_atoms": 0.474, "formation_energy_eV_per_atom": -2.188, "structure_is_from": "the Materials Project"}], "energy_above_that_mixture_meV_per_atom": -10}, "measured": ["Measured: density 3.524 g/cm³ (tetragonal, X-ray diffraction)."], "notes_on_the_results": {"notes": ["Through its 8 O, Pb shares corners with 8 P. Through its 4 O, P shares corners with 2 Pb and 2 P (P–O–P 131°). That count leaves out K.", "Learned potentials relaxed some other structures of this formula and put them higher, and DFT didn't calculate them, so one may still be lower. The nearest is in space group Pbca, and is estimated to lie about 5 meV per atom higher.", "The relaxed crystal is itself among the listed phases, one built by analogy with a form of K₂SrP₄O₁₂.", "No moments survive from a start with parallel spins.", "The band gap is indirect, from the zone-boundary point k = (0, 0, 1) to the zone-boundary point k = (0.5, 0.5, 0). The least direct gap lies at a point near k = (0.13, 0.04, 1). Here k is in the reciprocal axes of the conventional cell."]}, "run_times": {"relaxation_and_ground_state": ["Our DFT code, r²SCAN single point, 3 runs (19 atoms): from 9 s (3×3×3 k-mesh) to 16 s (5×5×5 k-mesh) on 4 vCPUs (AMD EPYC), summing to 39 s.", "Our DFT code, r²SCAN relaxation (19 atoms, 45 k-points, 7 steps): 12 s on 16 vCPUs (AMD EPYC).", "Our DFT code, r²SCAN single point with band energies (19 atoms, 3×3×3 k-mesh, bands at 46 k-points): 9 s on 16 vCPUs (AMD EPYC).", "Our DFT code, r²SCAN single point with band energies, 3 runs (19 atoms, 3×3×3 k-mesh): from 14 s (bands at 15 k-points) to 16 s (bands at 17 k-points) on 4 vCPUs (AMD EPYC), summing to 45 s.", "Our DFT code, r²SCAN+SOC single point with band energies, 2 runs (19 atoms, 3×3×3 k-mesh): 14 s (bands at 10 k-points) and 17 s (with a search for the band edges over many further k-points) on 16 vCPUs (AMD EPYC).", "Together these used 19 vCPU-minutes."]}}